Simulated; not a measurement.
{"material": "amorphous Sb₁₇Ge₉Se₆₄Te₁₀", "nominal_atomic_percent": {"Ge": 9.0, "Sb": 17.0, "Se": 64.0, "Te": 10.0}, "how_its_cells_were_made": "A learned potential (a NEP) cooled 6 melts of about 100 atoms (starting temperature 1200 K) at 0.7 K/ps, under 0.3 GPa, and another, PET-MAD, annealed them. VASP, in r²SCAN+rVV10 without spin, then relaxed each glass's atoms and volume at 0 K. The melts were cooled under a load, which was chosen to bring six trial glasses near their measured densities. So fast a quench leaves more disorder than a real glass has, and the composition may really crystallise or unmix.", "cell": "Number 6 of 6. One cell's values scatter about the glass's.", "atoms_in_the_cell": {"Ge": 9, "Sb": 18, "Se": 66, "Te": 10}, "structure": {"method": "A learned potential's quench, last relaxed in r²SCAN+rVV10 by our DFT code.", "cubic_cell_side_angstrom": 14.613, "positions_angstrom": {"Ge": [[12.16, 2.26, 12.03], [9.2, 4.35, 5.98], [13.57, 6.87, 8.4], [10.37, 9.98, 2.03], [1.11, 2.58, 11.18], [1.36, 5.22, 12.89], [6.19, 8.45, 10.25], [3.54, 0.56, 2.8], [11.7, 13.25, 6.93]], "Sb": [[14.23, 1.08, 4.05], [8.08, 3.3, 8.87], [13.82, 10.35, 7.18], [2.0, 8.0, 2.72], [0.39, 13.57, 0.89], [7.11, 10.56, 3.13], [5.56, 0.89, 10.24], [9.14, 5.99, 11.1], [10.07, 0.93, 4.68], [1.87, 13.57, 9.11], [8.76, 10.54, 12.33], [1.1, 10.58, 12.79], [11.52, 6.79, 3.19], [10.23, 10.52, 5.59], [3.61, 1.02, 6.44], [11.94, 12.9, 11.93], [3.91, 11.61, 0.52], [11.95, 2.45, 1.01]], "Se": [[3.25, 3.08, 8.17], [6.27, 4.7, 1.31], [0.04, 8.79, 9.25], [5.13, 6.84, 6.11], [0.62, 13.3, 3.44], [11.54, 6.81, 0.58], [9.71, 14.47, 10.12], [3.26, 5.73, 2.91], [2.59, 0.72, 11.17], [5.53, 7.83, 12.46], [0.89, 10.97, 0.78], [13.9, 5.76, 3.39], [11.0, 10.67, 11.0], [8.56, 1.5, 0.61], [11.75, 0.99, 6.69], [9.44, 12.52, 7.1], [4.86, 4.14, 11.39], [13.18, 12.52, 8.64], [13.85, 7.53, 0.48], [12.75, 5.61, 10.24], [0.94, 2.98, 13.52], [6.51, 12.51, 0.43], [7.58, 6.78, 9.17], [4.74, 9.15, 0.78], [6.67, 2.67, 11.92], [11.34, 7.33, 11.02], [2.25, 2.15, 4.08], [11.29, 12.54, 14.43], [4.34, 13.6, 8.3], [0.39, 5.29, 7.31], [3.11, 6.03, 14.25], [3.42, 11.73, 12.55], [12.64, 0.71, 13.76], [9.36, 11.97, 2.88], [5.74, 1.19, 2.55], [7.48, 10.42, 10.04], [11.12, 10.16, 14.39], [11.86, 4.2, 13.26], [1.12, 8.17, 5.15], [2.77, 0.11, 0.58], [9.89, 1.87, 11.36], [6.4, 13.66, 11.81], [1.16, 0.67, 7.25], [10.99, 9.32, 7.85], [11.82, 7.33, 6.81], [5.06, 4.43, 9.03], [13.63, 1.94, 10.18], [10.3, 3.46, 4.05], [12.43, 12.07, 5.05], [7.33, 9.73, 5.62], [1.8, 4.82, 10.58], [10.42, 4.08, 7.98], [14.44, 2.42, 1.86], [7.98, 0.59, 8.62], [11.72, 0.23, 2.8], [8.58, 8.47, 2.23], [3.11, 7.84, 11.55], [3.59, 13.23, 4.2], [8.78, 6.66, 5.58], [12.3, 9.28, 3.29], [4.02, 9.61, 3.14], [6.77, 6.37, 4.43], [14.39, 7.03, 12.89], [14.56, 12.84, 12.09], [1.49, 11.71, 6.66], [7.15, 3.27, 6.39]], "Te": [[6.25, 0.27, 14.14], [8.33, 7.77, 13.14], [5.79, 11.53, 6.75], [6.17, 13.48, 4.65], [3.81, 8.66, 9.21], [3.02, 9.72, 6.01], [3.55, 5.02, 5.34], [8.33, 3.91, 0.0], [4.21, 3.72, 0.14], [13.37, 4.46, 5.57]]}}, "density": {"method": "The volume that VASP's r²SCAN+rVV10 gave after the learned potential's quench.", "known_error": "It was about 4% under the measured density in 32 chalcogenide glasses and films.", "g_per_cm3": 4.97}, "thermal_conductivity": {"method": "Calculated by the harmonic theory of Allen and Feldman, in r²SCAN+rVV10 without spin, by our plane-wave PAW DFT code. That relaxed the cell's atoms again at its volume, to 0.003 eV/Å, and found its force constants by perturbation theory, at 300 eV and Γ. They were interpolated to 4×4×4 wavevectors, with the long-ranged forces of the Born charges. A mode's diffusivity sums its couplings to the others by the heat flux, and we gave that sum's delta function a Gaussian's standard deviation of 0.33 meV, which is four spacings of the lower half of the modes. The modes have Bose–Einstein statistics, and the structure is frozen at every temperature. Anharmonicity, the long free paths of sound waves, any electrons' heat and a film's interfaces are left out.", "known_error": "It usually reads low, and it failed its check on changes. For about 35 chalcogenide glasses and films at room temperature, it gave a median of about 0.75 of the measured value, and 0.6 to 1.15 for eight in ten. Most bulk selenides read about 0.7, as did Ge₂Sb₂Te₅, the best-measured film, while one laboratory's films and two Te-rich glasses mostly read high. It followed the changes among bulk Ge–Ga–Se glasses, but among like tellurides it did worse than assuming none. Other temperatures are unchecked, and many such glasses soften or crystallise below 600 K.", "at_300_k_w_per_m_k": 0.144, "along_x_y_and_z_at_300_k_w_per_m_k": [0.152, 0.131, 0.15], "by_temperature_w_per_m_k": {"100 K": 0.132, "150 K": 0.139, "200 K": 0.142, "250 K": 0.143, "300 K": 0.144, "400 K": 0.145, "500 K": 0.145, "600 K": 0.146}}, "dielectric_response": {"method": "Perturbation theory in r²SCAN+rVV10 by our DFT code, on one shifted k-point, with the ions' part from the harmonic modes at Γ. One soft mode can dominate that part in a cell.", "known_error": "These weren't checked against measurements, and defect levels in a quenched cell's gap can inflate them. In 99 chalcogenide cells the electronic constant was a median 6% above that of a method in VASP, and the static one 9%. In this cell, the program warned that the k-points may be too few for this response.", "electronic_dielectric_constant": 10.4, "static_dielectric_constant": 29.8, "mean_born_charges_e": {"Ge": 2.63, "Sb": 3.15, "Se": -1.33, "Te": 0.74}}, "run_times": ["r²SCAN+rVV10 relaxation, perturbation theory with a field and Allen–Feldman sums in our DFT code (103 atoms): 1,165 s on 16 vCPUs (AMD EPYC)."]}